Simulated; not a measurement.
{"formula": "Mn2Sb3Te", "space_group": "Pm", "property": "surface energy and work function", "of": {"face": "(0 0 1)", "terminations": ["Te, with Mn at 0.84 Å beneath it as cut", "Sb, with Mn at 0.85 Å beneath it as cut"]}, "method": {"name": "r²SCAN on a slab", "program": "dft", "known_error": "In our r²SCAN tests on four faces of Fe and Ni, work functions were 0.25 to 1.0 eV too low, and Fe's mean surface energy matched measurement; other magnets' are untested."}, "notes": ["The slab was started in the crystal's magnetic order, and no other was tried at the face.", "The surface stress is rough: in our test on one face of a metal, it went from 0.8 to 1.9 N/m with the mesh and the thickness.", "The moments are sizes, for each element's outermost atoms, however deep those lie. Each is within a sphere whose radius is about 0.4 of its atom's shortest bond, so a change in that bond at the face changes the value by that alone.", "The cut breaks 4.5 Mn–Sb (2.75 Å) and 4.5 Mn–Te (2.75 Å) bonds per nm², for the two new faces together.", "The slab's two sides differ, so its energy and stress are their means, and any pair of numbers is in the order of the terminations.", "The slab is bare and stoichiometric. A learned potential (PET-OMat) chose its cut and starting positions, from which r²SCAN relaxed it, with its middle held. A reconstruction may have been missed, and no other thickness was tried.", "The values leave out spin–orbit coupling.", "The remaining notes are on the crystal's structure and ground state.", "r²SCAN can give a metal moments that are too large, or that the real one lacks, and can choose the wrong order.", "r²SCAN's large moments on Mn made several metals' volumes over 5% too large in our tests."], "caution": "The crystal's structure or ground state is in some doubt; see the notes after the results.", "values": {"mean_surface_energy_J_per_m2": 0.49, "work_function_eV": [4.81, 4.76], "mean_tensile_surface_stress_averaged_over_directions_N_per_m": 1.3, "outer_atoms_move_out_from_slab_middle_A": [{"Te": 0.23}, {"Sb": 0.15}], "moment_within_spheres_of_topmost_atoms_μB": [{"Mn": 4.12}, {"Mn": 3.93}], "their_moment_within_spheres_in_the_crystal_μB": [{"Mn": 3.82}, {"Mn": 3.73}]}, "structure": {"cell": {"a": 5.606, "b": 3.991, "c": 6.818, "beta": 89.47}, "sites": [["Mn", "1a", 0, 0, 0], ["Mn", "1b", 0.4921, 0.5, 0.4935], ["Sb", "1a", 0.1906, 0, 0.6275], ["Sb", "1a", 0.7976, 0, 0.3691], ["Sb", "1b", 0.7086, 0.5, 0.8543], ["Te", "1b", 0.3039, 0.5, 0.1232]], "relaxed_in": "r²SCAN", "starting_structure": "a calculated one from the Open Quantum Materials Database", "slab": {"atoms": 24, "thickness_A": 13.6, "surface_cell": {"a": 3.99, "b": 11.21, "gamma": 90.0}}}, "ground_state": {"method": "r²SCAN", "program": "dft", "energy_above_hull_meV_per_atom": 105, "magnetic_order": "antiferromagnetic", "kind_of_order_is_decided_in_this_method": false}, "notes_on_the_results": {"notes": ["The remaining notes are on the crystal's structure and ground state.", "The magnetic order is undecided, since the lowest states are too close to rank with confidence."]}, "run_times": {"this_property": ["The learned potential PET-OMat, first guess at the structure, which DFT may not use (12 atoms): 10 s on 4 vCPUs (AMD EPYC).", "The learned potential PET-OMat, screening and relaxations of candidate slabs, 4 runs (at most 96 atoms): from 49 s (1 face) to 5.0 min (13 faces) on 16 vCPUs (AMD EPYC), summing to 8.9 min.", "r²SCAN relaxation in a fixed cell, 4 runs (spin-polarised, cell with vacuum): from 2.0 min (24 atoms, 40 k-points, 6 steps) to 8.6 min (36 atoms, 30 k-points, 8 steps) on 16 vCPUs, summing to 17 min.", "r²SCAN single point, 7 runs (spin-polarised): from 44 s (24 atoms, 70 k-points, cell with vacuum) to 4.2 min (36 atoms, 56 k-points, cell with vacuum) on 16 vCPUs, summing to 13 min.", "Together these used 10 vCPU-hours.", "These runs were for 4 cuts of its faces together."]}}